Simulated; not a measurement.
{"formula": "GdFeO3", "space_group": "Pnma", "property": "the elastic constants, and the bulk, shear and Young's moduli, in a hybrid", "method": {"name": "small strains in a hybrid, starting from the crystal as relaxed in r²SCANh", "program": "dft", "run_in": "r²SCANh", "as_run": ["The DFT code strained the relaxed crystal in r²SCANh. Its stresses aren't corrected for its coarse k-mesh, since we make no such correction for a magnetic insulator."], "in_general": "The crystal is strained slightly along each independent direction, in the hybrid that relaxed it and its own magnetic order. Each cell's atoms are relaxed on a coarse k-mesh, and r²SCAN's change of stress on a fine one corrects for that, except in a magnetic or correlated insulator, or where a strain nearly closes r²SCAN's gap. The moduli are Hill's means at 0 K. The DFT code relaxes the crystal and each strained cell's atoms, and gives the stresses. Our own scripts combine them and fit the constants."}, "notes": ["The DFT code strained the relaxed crystal in r²SCANh. Its stresses aren't corrected for its coarse k-mesh, since we make no such correction for a magnetic insulator."], "structure": {"cell": {"a": 5.601, "b": 7.652, "c": 5.333}, "sites": [["Gd", "4c", 0.0638, 0.25, 0.4835], ["Fe", "4a", 0, 0, 0], ["O", "4c", 0.4666, 0.25, 0.6021], ["O", "8d", 0.1988, 0.553, 0.6972]], "relaxed_in": "r²SCANh", "starting_structure": "a measured one from the Crystallography Open Database"}, "values": {"bulk_modulus_in_GPa": 197, "shear_modulus_in_GPa": 91, "Young's_modulus_in_GPa": 236}, "notes_on_the_results": {"notes": ["Elastic constants in GPa (atoms relaxed under strains of about 1%, x along a and y in the plane of a and b): C₁₁ = 302, C₁₂ = 147, C₁₃ = 149, C₂₂ = 300, C₂₃ = 136, C₃₃ = 311, C₄₄ = 95.9, C₅₅ = 82.7, C₆₆ = 120.", "A polycrystal, by Hill's mean: bulk modulus 197 GPa, shear modulus 90.6 GPa, Young's modulus 236 GPa, Poisson's ratio 0.30."]}, "run_times": {"this_calculation": ["r²SCANh relaxation in a fixed cell for the elastic constants, 7 runs (20 atoms, 24 k-points, spin-polarised): from 7.5 min (4 steps) to 28 min (7 steps) on 16 vCPUs, summing to 2.1 h."]}}